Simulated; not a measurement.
{"formula": "Ti2MnPt", "space_group": "Fm-3m", "property": "optical response and colour of a metal", "method": {"name": "r²SCAN", "program": "dft", "known_error": "In our tests on 21 metals, its reflectance near 633 nm missed the measured one by 4 percentage points in the median, but by 19 to 28 in copper, TiN and AuAl₂, and in an earlier test by 38 in VN."}, "notes": ["The spectrum is that of independent particles, without local fields or spin–orbit coupling. The free electrons' damping isn't calculated, but taken as 0.1 eV. The transitions between bands are smeared by 0.1 eV, and their lifetimes, which would smooth peaks and dips, are left out.", "A reflectance is a flat surface's at normal incidence, and the colour is that of its mirror reflection in daylight. They and ε are means over polarisations. The film is free-standing and has that mean ε, and the sunlight is AM1.5G. The sphere is far smaller than the wavelength, and a value for a range is a mean over photon energy. The dip is the lowest clear local minimum from 390 to 750 nm, and its place is only rough.", "These are the figures of the magnetic order that is given, and can change much with that order. The plasma energy and colour can be far off if the moments are false.", "The lowest plasmon is taken as the first energy at which ε₁ rises through zero with an ε₂ under 2, or under 5 if that zero is sharp. The strongest peak of energy loss can lie far higher. Over 8 eV ε₁ often grazes zero, so the plasmon can be many eV wide, and another zero could have counted. Its energy hasn't been tested against measurement.", "The remaining notes are on the crystal's structure and ground state.", "r²SCAN can give a metal moments that are too large, or that the real one lacks, and can choose the wrong order."], "structure": {"cell": {"a": 6.225}, "sites": [["Ti", "8c", 0.25, 0.25, 0.25], ["Mn", "4a", 0, 0, 0], ["Pt", "4b", 0.5, 0.5, 0.5]], "relaxed_in": "r²SCAN", "starting_structure": "a calculated one from the Alexandria database"}, "values": {"unscreened_plasma_energy_of_free_electrons_eV": 5.03, "lowest_plasmon_eV": 12.78, "interband_onset_eV": null, "reflectance_percent": {"450 nm": 41, "550 nm": 53, "633 nm": 58, "650 nm": 59}, "permittivity_at_633_nm": {"ε1": -5.3, "ε2": 17}, "dip_in_reflectance": {"wavelength_nm": 440, "reflectance_percent": 40}, "interband_ε2": {"0.5 eV": 96, "0.75 eV": 51, "1 eV": 39, "1.25 eV": 31, "1.5 eV": 25, "2 eV": 16, "3 eV": 12, "5 eV": 11}, "plasmonic_quality_−ε1/ε2_at_633_nm": 0.32, "colour_CIELAB": {"L*": 78, "a*": -3, "b*": 11, "C*": 11}, "sunlight_absorbed_by_an_opaque_piece_percent": 37, "daylight_through_a_10_nm_film_percent": 28, "absorption_of_a_small_sphere_in_water_um2_per_um3": {"400 to 700 nm": 18, "700 to 1350 nm": 4.7}, "mean_interband_ε2_from_800_to_2500_nm": 43}, "ground_state": {"method": "r²SCAN", "program": "dft", "energy_above_hull_meV_per_atom": 88, "magnetic_order": "ferrimagnetic"}, "notes_on_the_results": {"notes": ["The mean ε₁ first rises through zero at 2.70 eV, but with an ε₂ of 10 that is too damped to count as a plasmon. The lowest zero that is sharp, or has little loss, is the plasmon at 12.78 eV.", "Up to 8 eV, the mean ε₂ of the transitions between bands has a local peak of 16 at 3.7 eV. It is already over 1 at 0.3 eV, the lowest energy that is looked at, so no onset is given. A clear window, in which it stays under 1 just above the plasmon, is looked for only where the plasmon lies under 5 eV.", "Between 0.5 and 5 eV, a small sphere of it in water absorbs with its most prominent peak at 2.64 eV, where its cross-section for each volume is 27 μm² per μm³ and ε is −1.5 + 10i. By 5 eV that cross-section has risen further, to 50. The sphere's plasmon needs ε₁ near −3.5 and a small ε₂.", "The remaining notes are on the crystal's structure and ground state.", "Another structure of this formula, one from OQMD in space group P4/mmm, lies 66 meV per atom below the crystal."]}, "run_times": {"this_property": ["r²SCAN single point with independent-particle optics (4 atoms, 15×15×15 k-mesh, 70 bands, k·p interpolation between the k-points, spin-polarised): 68 s on 4 vCPUs (Intel Xeon)."]}}